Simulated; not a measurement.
{"formula": "SrLa2Bi2", "space_group": "P4/mbm", "property": "relaxed structure and formation energy", "method": {"name": "r²SCAN+rVV10", "program": "our DFT code"}, "notes": ["A learned potential took the relaxation's first steps, and DFT finished it. No distortion of lower symmetry was looked for, except any that an order of spins or orbitals brings, so the crystal may be unstable against one.", "The values with spin–orbit coupling rest on a further run, with no atom moved and the spins started along c. All the others leave it out. In our tests on six compounds, our DFT code and VASP differed by 0.01 eV per atom on average in the coupling's effect on the formation energy.", "The hull is built from a list of measured and predicted phases of these elements, in the same method. Most of those were relaxed by a learned potential and then loosely by DFT, which in a few left the potential's cell as it was.", "Without spin–orbit coupling, which lowers free atoms of Tl, Pb, Bi and Po, the cohesive energy is too high.", "The states at the Fermi level are averaged over about 0.1 eV.", "Our list of phases has no other structure of this formula, so none was compared."], "caution": "Some of these results are doubtful; see the notes after them.", "structure": {"cell": {"a": 8.898, "c": 4.458}, "sites": [["Sr", "2a", 0, 0, 0], ["La", "4h", 0.1522, 0.6522, 0.5], ["Bi", "4g", 0.3499, 0.8499, 0]], "relaxed_in": "r²SCAN+rVV10", "before_relaxation": {"source": "a calculated one from the Alexandria database", "space_group": "P4/mbm", "cell": {"a": 8.963, "c": 4.467}, "sites": [["Sr", "2a", 0, 0, 0], ["La", "4h", 0.1519, 0.6519, 0.5], ["Bi", "4g", 0.3508, 0.8508, 0]]}}, "values": {"formation_energy_eV_per_atom": -1.059, "energy_above_hull_meV_per_atom": 47, "cohesive_energy_eV_per_atom": 4.16, "band_gap_eV": 0.0, "states_at_fermi_level_per_eV_per_atom": 0.29, "unenhanced_sommerfeld_coefficient_mJ_per_K2_per_mol_of_atoms": 0.67, "density_g_per_cm3": 7.37, "volume_Å3_per_atom": 35.29, "magnetic_order": "antiferromagnetic", "kind_of_order_is_decided_in_this_method": true, "net_moment_μB_per_formula_unit": 0.0, "formation_energy_with_spin_orbit_eV_per_atom": -1.042, "band_gap_with_spin_orbit_eV": 0.0, "states_at_fermi_level_with_spin_orbit_per_eV_per_atom": 0.28, "dimensions_of_bonding": 3, "is_polar": false, "nearest_neighbours_Å": {"La–Bi": 3.34, "Sr–Bi": 3.39}, "neighbours": {"Sr": "4 Bi at 3.39 Å and 8 La at 4.05 Å", "La": "6 Bi (2 at 3.34 and 4 at 3.49 Å), 1 La at 3.83 Å and 4 Sr at 4.05 Å", "Bi": "6 La (2 at 3.34 and 4 at 3.49 Å) and 2 Sr at 3.39 Å"}, "shortest_distances_of_other_pairs_Å": {"Bi–Bi": 3.78}, "lowest_mixture_of_other_formulas": [{"formula": "Sr3LaBi3", "space_group": "P2_13", "share_of_atoms": 0.467, "formation_energy_eV_per_atom": -1.199, "structure_is_by_analogy": true}, {"formula": "La2Bi", "space_group": "I4/mmm", "share_of_atoms": 0.4, "formation_energy_eV_per_atom": -0.93, "structure_is_from": "the Materials Project"}, {"formula": "LaBi", "space_group": "Fm-3m", "share_of_atoms": 0.133, "formation_energy_eV_per_atom": -1.305, "structure_is_from": "the Materials Project"}], "energy_above_that_mixture_meV_per_atom": 47}, "notes_on_the_results": {"notes": ["The formation energy is relative to fcc Sr (ferromagnetic in r²SCAN+rVV10, unlike the real metal; the moments lower that metal by about 8 meV per Sr atom), double hcp La and rhombohedral Bi.", "Only some starts reach its moments, and DFT often gives such a metal moments that the real one lacks, so this one's may not be real.", "In its magnetic order, a distortion strains the crystal by up to 0.4%, which is averaged out in the structure that is given.", "It has no gap, as the valence and conduction bands overlap, by at least 0.28 eV.", "With spin–orbit coupling it has no gap, as the valence and conduction bands overlap by at least 0.27 eV. Without it there is none, as they overlap by at least 0.28 eV. The two overlaps come from different k-points, so a change in them needn't all be the coupling's."], "on_the_method": {"known_error": "On compounds with a large volume per atom in our tests, it missed measured formation enthalpies by 0.06 eV per atom and volumes by 1.7% on average. Its competing phases and elements may have used any of our builds. Put on one zero, their energies agreed within 0.13 meV per atom in nine of ten, but about one magnetic run in fifty ended in another state."}}, "run_times": {"relaxation_and_ground_state": ["The learned potential PET-MAD, first guess at the structure, which DFT may not use (10 atoms): 16 s on 4 vCPUs (AMD EPYC).", "Our DFT code, r²SCAN+rVV10 single point, 6 runs (10 atoms): from 12 s (90 k-points, light settings) to 26 s (90 k-points, spin-polarised, light settings) on 4 vCPUs (AMD EPYC), summing to 1.9 min.", "Our DFT code, r²SCAN+rVV10 single point, 5 runs (spin-polarised, light settings): from 9 s (10 atoms, 90 k-points) to 31 s (20 atoms, 54 k-points) on 16 vCPUs, summing to 1.9 min.", "Our DFT code, r²SCAN+rVV10 relaxation, 5 runs (10 atoms): from 12 s (252 k-points, 2 steps) to 89 s (108 k-points, spin-polarised, 5 steps) on 16 vCPUs, summing to 4.2 min.", "Our DFT code, r²SCAN+rVV10 single point with band energies, 3 runs (10 atoms, 270 k-points, spin-polarised): from 70 s (bands at 13 k-points) to 85 s (bands at 116 k-points) on 16 vCPUs (AMD EPYC), summing to 3.9 min.", "Our DFT code, r²SCAN+rVV10 single point with density of states (10 atoms, 72 k-points, 576-point k-mesh for the density of states, spin-polarised): 55 s on 16 vCPUs (AMD EPYC).", "Our DFT code, r²SCAN+rVV10+SOC single point with density of states (10 atoms, 72 k-points, 576-point k-mesh for the density of states): 3.1 min on 16 vCPUs (AMD EPYC).", "Our DFT code, r²SCAN+rVV10+SOC single point with band energies (10 atoms, 72 k-points, bands at 16 k-points): 1.9 min on 16 vCPUs (AMD EPYC).", "Together these used 4.4 vCPU-hours."]}}